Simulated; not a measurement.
{"material": "amorphous Mg₀.₆Be₀.₄O₁ on GaN", "family": "amorphous insulators on GaN and silicon carbide", "design": {"channel": "GaN", "host": "Mg", "guest": "Be", "share": 0.4, "nitrogen": 0}, "what": "one cell of amorphous Mg₀.₆Be₀.₄O₁", "formula": "Be28Mg42O70", "method": "Quenched from the melt with the learned potential PET-MAD, which also gave the vibrations, and relaxed with its cell in r²SCAN (our DFT code). The gap with vibrations is from one snapshot, so its difference from the gap at rest is noisy. A gap is at Γ. It passes over one filled level for every 20 anions, and up to as many empty ones that are spread over fewer than ten atoms. The optical permittivity is from r²SCAN in VASP.", "check_against_measurements": {"summary": "Barriers for holes were compared with 18 photoemission values from three groups, mostly of simple oxides on GaN. A change of insulator within one group's values was 0.63 eV off, against 1.03 eV for predicting no change, but among the metal oxides alone it was hardly better than predicting no change. Barriers for electrons failed the same check (1.6 eV off, no better than no change), and oxynitrides, the interface's own dipole and the other properties are unchecked.", "properties": {"barrier for holes": {"bar": "missed, with an error in a change of 0.63 eV, where 0.5 was allowed and predicting no change gives 1.03", "least_change_taken_as_resolved": "0.65 eV"}}, "failed": {"barrier for electrons": "an error in a change of 1.63 eV, against a bar of 0.50 and 1.60 for predicting no change"}}, "known_limit": "Against 12 measured cases on GaN and SiC, ten of this method's conduction edges were within about 0.8 eV, as often high as low. MgO's was about 3 eV too low, and that of an oxide of Al and Ti 1.5 eV too high. So a change in the barrier for electrons between insulators was no better than predicting none.", "caveats": ["By our own rule, a cell is partly crystallised if its cations' strongest Bragg peak is over half a perfect crystal's. Glassy ones have 0.15 to 0.4 of it, and some lie between.", "The hybrid's gaps of these glasses can miss those of real films by about 2 eV either way. Silica's is 9.9 eV against a measured 8.9 (Afanas'ev and Stesmans, 2000), and MgO's barriers on GaN are 2.3 eV for holes and 0.1 for electrons, against a measured 1.2 and 2.8 (Supardan and colleagues, 2019)."], "quench_ps": 14.7, "partly_crystallised": false, "density_g_cm3": 2.698, "optical_permittivity_zz": 2.738, "gap_ev": {"r2scan": 4.079, "hse06": 5.096, "dielectric_dependent_pbe0": 6.934, "dielectric_dependent_pbe0_with_vibrations": 6.589}, "cations": {"Be": {"anions_around": 3.429, "median_bond_angstrom": 1.587}, "Mg": {"anions_around": 4.571, "median_bond_angstrom": 2.01}}, "largest_force_left_ev_angstrom": 0.059, "structure_from_learned_potential": {"lattice_angstrom": [[11.383, 0.0, 0.0], [0.0, 11.383, 0.0], [0.0, 0.0, 11.383]], "sites_fractional": [["O", 0.5401, 0.4856, 0.4939], ["O", 0.2386, 0.4977, 0.1032], ["Mg", 0.0007, 0.7009, 0.5757], ["Be", 0.847, 0.0814, 0.771], ["O", 0.5451, 0.9793, 0.8662], ["Mg", 0.1915, 0.9121, 0.7608], ["O", 0.5818, 0.589, 0.7866], ["O", 0.044, 0.1726, 0.2086], ["O", 0.2754, 0.1167, 0.5536], ["O", 0.8943, 0.4567, 0.7612], ["Mg", 0.437, 0.5948, 0.3747], ["O", 0.8284, 0.9492, 0.7483], ["O", 0.6793, 0.6837, 0.5374], ["Be", 0.6547, 0.4015, 0.5011], ["Mg", 0.019, 0.2382, 0.3965], ["Be", 0.3644, 0.2112, 0.0576], ["Mg", 0.9646, 0.9463, 0.9101], ["O", 0.4775, 0.755, 0.0385], ["Be", 0.062, 0.4311, 0.5655], ["O", 0.261, 0.0951, 0.277], ["Mg", 0.77, 0.3397, 0.8013], ["Mg", 0.8249, 0.8121, 0.1797], ["O", 0.1767, 0.7264, 0.0593], ["Be", 0.5819, 0.9343, 0.3321], ["O", 0.1688, 0.3087, 0.3282], ["Mg", 0.7272, 0.7726, 0.3952], ["Mg", 0.3314, 0.4239, 0.567], ["O", 0.625, 0.2938, 0.4136], ["Be", 0.644, 0.1652, 0.3806], ["O", 0.4423, 0.4383, 0.281], ["Mg", 0.7648, 0.3652, 0.3086], ["Mg", 0.3511, 0.2859, 0.8318], ["O", 0.3986, 0.0765, 0.0575], ["O", 0.582, 0.0827, 0.2961], ["Mg", 0.1693, 0.7442, 0.234], ["O", 0.0478, 0.2472, 0.7787], ["Be", 0.1739, 0.2136, 0.2151], ["O", 0.902, 0.7243, 0.715], ["O", 0.5393, 0.7878, 0.6773], ["Be", 0.489, 0.6691, 0.7265], ["O", 0.9827, 0.3175, 0.556], ["Be", 0.8615, 0.0914, 0.3815], ["Mg", 0.3719, 0.4387, 0.0079], ["O", 0.8678, 0.8638, 0.0247], ["Mg", 0.8521, 0.4579, 0.5899], ["O", 0.8851, 0.7423, 0.33], ["Mg", 0.4287, 0.1931, 0.5997], ["O", 0.837, 0.1937, 0.6964], ["O", 0.2827, 0.9102, 0.4218], ["Mg", 0.731, 0.564, 0.1997], ["Be", 0.8602, 0.5285, 0.8751], ["Mg", 0.0245, 0.0094, 0.1581], ["Mg", 0.9509, 0.5772, 0.3468], ["Be", 0.892, 0.8556, 0.6767], ["Be", 0.1718, 0.8107, 0.954], ["O", 0.172, 0.4299, 0.6421], ["Mg", 0.2772, 0.2053, 0.4077], ["O", 0.6815, 0.8726, 0.2537], ["Mg", 0.0862, 0.4152, 0.8116], ["Mg", 0.7144, 0.9311, 0.913], ["Be", 0.6418, 0.0129, 0.5218], ["O", 0.8691, 0.0983, 0.9008], ["Be", 0.4913, 0.3704, 0.3963], ["O", 0.1094, 0.9035, 0.2677], ["O", 0.1704, 0.6934, 0.5616], ["Mg", 0.7065, 0.71, 0.721], ["O", 0.989, 0.5387, 0.518], ["O", 0.86, 0.2352, 0.078], ["O", 0.0784, 0.046, 0.9985], ["Mg", 0.5433, 0.4615, 0.6798], ["Mg", 0.4215, 0.0473, 0.2263], ["Be", 0.1835, 0.6132, 0.447], ["Be", 0.5311, 0.4581, 0.1842], ["O", 0.6893, 0.3712, 0.6365], ["O", 0.9174, 0.6386, 0.9378], ["Mg", 0.6287, 0.3752, 0.0091], ["Be", 0.384, 0.8138, 0.3547], ["O", 0.24, 0.2546, 0.0917], ["Mg", 0.3421, 0.6633, 0.0979], ["O", 0.2734, 0.8938, 0.9178], ["Mg", 0.4881, 0.9492, 0.7108], ["Be", 0.0055, 0.9964, 0.5672], ["Mg", 0.004, 0.2016, 0.953], ["Mg", 0.2105, 0.5883, 0.7008], ["O", 0.4646, 0.892, 0.2741], ["O", 0.6197, 0.6358, 0.317], ["O", 0.6793, 0.2427, 0.9085], ["O", 0.7696, 0.459, 0.9488], ["Mg", 0.5655, 0.7612, 0.189], ["Be", 0.2125, 0.9735, 0.3237], ["Be", 0.6513, 0.5788, 0.4477], ["Mg", 0.2425, 0.0591, 0.9628], ["O", 0.7559, 0.4797, 0.4429], ["O", 0.565, 0.0835, 0.6108], ["O", 0.9475, 0.8697, 0.5487], ["Mg", 0.7203, 0.0297, 0.1947], ["Mg", 0.3313, 0.7538, 0.5784], ["Mg", 0.969, 0.8938, 0.3749], ["O", 0.7145, 0.7612, 0.8834], ["Be", 0.9592, 0.2521, 0.6762], ["O", 0.3752, 0.6154, 0.6835], ["Mg", 0.8883, 0.4082, 0.0704], ["O", 0.1168, 0.6115, 0.3259], ["O", 0.1004, 0.5947, 0.8245], ["Mg", 0.2374, 0.4671, 0.283], ["Mg", 0.435, 0.9037, 0.9719], ["O", 0.3389, 0.7074, 0.2646], ["O", 0.4018, 0.2957, 0.4638], ["O", 0.4274, 0.3386, 0.6933], ["O", 0.8787, 0.4786, 0.2261], ["O", 0.072, 0.8183, 0.8573], ["Mg", 0.6027, 0.6504, 0.9613], ["O", 0.7361, 0.095, 0.462], ["Be", 0.2896, 0.9807, 0.5401], ["O", 0.5088, 0.5194, 0.0595], ["O", 0.8574, 0.2233, 0.3202], ["Mg", 0.701, 0.2017, 0.5985], ["Be", 0.9165, 0.2067, 0.1969], ["O", 0.325, 0.9101, 0.651], ["O", 0.0446, 0.393, 0.9976], ["O", 0.2465, 0.3971, 0.9003], ["Be", 0.5627, 0.7759, 0.5372], ["Mg", 0.0963, 0.5796, 0.0002], ["Mg", 0.5522, 0.1298, 0.9518], ["O", 0.6871, 0.0609, 0.038], ["O", 0.6551, 0.4049, 0.1804], ["O", 0.2882, 0.5298, 0.4417], ["O", 0.2901, 0.1315, 0.8151], ["O", 0.4494, 0.7447, 0.4609], ["O", 0.6164, 0.8952, 0.4694], ["O", 0.0782, 0.0121, 0.6766], ["O", 0.9832, 0.0721, 0.4552], ["Be", 0.7726, 0.1606, 0.9845], ["O", 0.7272, 0.6912, 0.0942], ["Be", 0.1815, 0.3756, 0.0267], ["Be", 0.9973, 0.6953, 0.8294], ["Be", 0.8133, 0.7347, 0.9789], ["O", 0.8758, 0.9999, 0.2639], ["Mg", 0.1706, 0.153, 0.6964], ["O", 0.4531, 0.2854, 0.9858]]}, "structure_after_r2scan": {"lattice_angstrom": [[11.401, 0.199, -0.097], [0.199, 11.47, 0.019], [-0.097, 0.019, 11.265]], "sites_fractional": [["O", 0.5374, 0.4865, 0.4914], ["O", 0.211, 0.4815, 0.1158], ["Mg", 0.9971, 0.7, 0.573], ["Be", 0.8493, 0.0845, 0.7714], ["O", 0.5465, 0.983, 0.8623], ["Mg", 0.1889, 0.9, 0.7564], ["O", 0.5855, 0.5899, 0.7868], ["O", 0.0413, 0.1725, 0.2063], ["O", 0.2807, 0.1169, 0.5567], ["O", 0.8912, 0.457, 0.762], ["Mg", 0.434, 0.5937, 0.3746], ["O", 0.8336, 0.9523, 0.7527], ["O", 0.6814, 0.6805, 0.5368], ["Be", 0.6525, 0.4016, 0.5009], ["Mg", 0.0185, 0.2355, 0.3963], ["Be", 0.363, 0.2056, 0.0539], ["Mg", 0.9647, 0.9459, 0.9097], ["O", 0.4889, 0.7657, 0.035], ["Be", 0.0613, 0.4296, 0.5637], ["O", 0.2588, 0.0904, 0.2766], ["Mg", 0.7683, 0.3419, 0.8], ["Mg", 0.8284, 0.814, 0.181], ["O", 0.1913, 0.7184, 0.0518], ["Be", 0.5825, 0.9349, 0.3335], ["O", 0.166, 0.3041, 0.3311], ["Mg", 0.7305, 0.7723, 0.3981], ["Mg", 0.3268, 0.4166, 0.5625], ["O", 0.624, 0.2929, 0.4125], ["Be", 0.6412, 0.1641, 0.3806], ["O", 0.4389, 0.4362, 0.2781], ["Mg", 0.7625, 0.3648, 0.308], ["Mg", 0.3497, 0.3009, 0.8356], ["O", 0.3998, 0.0729, 0.0546], ["O", 0.5777, 0.0827, 0.2969], ["Mg", 0.1742, 0.74, 0.2276], ["O", 0.051, 0.2454, 0.7764], ["Be", 0.1714, 0.2097, 0.2143], ["O", 0.8996, 0.7253, 0.7132], ["O", 0.5434, 0.7884, 0.678], ["Be", 0.4912, 0.6744, 0.7296], ["O", 0.9829, 0.3186, 0.5545], ["Be", 0.8624, 0.0911, 0.3819], ["Mg", 0.3577, 0.4285, 0.0411], ["O", 0.8703, 0.862, 0.0236], ["Mg", 0.8514, 0.4583, 0.5882], ["O", 0.889, 0.744, 0.3352], ["Mg", 0.4303, 0.1954, 0.6059], ["O", 0.8407, 0.1937, 0.6922], ["O", 0.284, 0.9089, 0.425], ["Mg", 0.732, 0.5645, 0.1976], ["Be", 0.8589, 0.5276, 0.8776], ["Mg", 0.0254, 0.0101, 0.1572], ["Mg", 0.9542, 0.5778, 0.3432], ["Be", 0.8922, 0.8569, 0.6781], ["Be", 0.1764, 0.8083, 0.9512], ["O", 0.1725, 0.4283, 0.6414], ["Mg", 0.2798, 0.2004, 0.4075], ["O", 0.6846, 0.8755, 0.2557], ["Mg", 0.0822, 0.4132, 0.8102], ["Mg", 0.7147, 0.9313, 0.9104], ["Be", 0.6447, 0.0123, 0.5225], ["O", 0.8709, 0.104, 0.9018], ["Be", 0.4894, 0.3676, 0.3943], ["O", 0.1125, 0.9004, 0.2651], ["O", 0.1675, 0.6953, 0.5617], ["Mg", 0.7092, 0.7073, 0.7192], ["O", 0.987, 0.5384, 0.5165], ["O", 0.8499, 0.2375, 0.081], ["O", 0.0795, 0.0432, 0.9971], ["Mg", 0.5395, 0.4664, 0.6785], ["Mg", 0.4199, 0.0454, 0.225], ["Be", 0.1824, 0.6161, 0.4476], ["Be", 0.5279, 0.4658, 0.1852], ["O", 0.6868, 0.3709, 0.6368], ["O", 0.9185, 0.6355, 0.9388], ["Mg", 0.6259, 0.3754, 0.0074], ["Be", 0.3879, 0.8131, 0.3537], ["O", 0.2384, 0.2484, 0.091], ["Mg", 0.3627, 0.6721, 0.0915], ["O", 0.2731, 0.8936, 0.915], ["Mg", 0.4904, 0.9494, 0.7065], ["Be", 0.0078, 0.9966, 0.5694], ["Mg", 0.0041, 0.2015, 0.9515], ["Mg", 0.2128, 0.5861, 0.7016], ["O", 0.4665, 0.8916, 0.2758], ["O", 0.6207, 0.6372, 0.3141], ["O", 0.6754, 0.2458, 0.9036], ["O", 0.7657, 0.4622, 0.9501], ["Mg", 0.5725, 0.7665, 0.1886], ["Be", 0.2132, 0.9699, 0.3233], ["Be", 0.6508, 0.579, 0.445], ["Mg", 0.2414, 0.0594, 0.9592], ["O", 0.7519, 0.4757, 0.4429], ["O", 0.5677, 0.0849, 0.6102], ["O", 0.9498, 0.8728, 0.5521], ["Mg", 0.7181, 0.0314, 0.1953], ["Mg", 0.3284, 0.7561, 0.5753], ["Mg", 0.9734, 0.8938, 0.3755], ["O", 0.7173, 0.7628, 0.881], ["Be", 0.9614, 0.2498, 0.6733], ["O", 0.3744, 0.6267, 0.6913], ["Mg", 0.8875, 0.4053, 0.0719], ["O", 0.1167, 0.6159, 0.325], ["O", 0.0967, 0.5917, 0.8192], ["Mg", 0.2265, 0.463, 0.289], ["Mg", 0.437, 0.9105, 0.9661], ["O", 0.3437, 0.7096, 0.2614], ["O", 0.4023, 0.2927, 0.4619], ["O", 0.427, 0.3441, 0.6944], ["O", 0.8787, 0.4759, 0.2288], ["O", 0.072, 0.8141, 0.8564], ["Mg", 0.6082, 0.656, 0.9578], ["O", 0.7367, 0.0917, 0.4611], ["Be", 0.2908, 0.9816, 0.5427], ["O", 0.4875, 0.5306, 0.0651], ["O", 0.855, 0.2214, 0.3222], ["Mg", 0.7009, 0.2025, 0.5963], ["Be", 0.9115, 0.2042, 0.1975], ["O", 0.326, 0.9093, 0.6539], ["O", 0.0357, 0.3785, 0.9905], ["O", 0.2418, 0.4061, 0.9096], ["Be", 0.564, 0.7746, 0.5377], ["Mg", 0.107, 0.5761, 0.9958], ["Mg", 0.5517, 0.1325, 0.9477], ["O", 0.6888, 0.0631, 0.0354], ["O", 0.6522, 0.4129, 0.1773], ["O", 0.2877, 0.5312, 0.4434], ["O", 0.2986, 0.1445, 0.8217], ["O", 0.4511, 0.7424, 0.4623], ["O", 0.6169, 0.895, 0.472], ["O", 0.0843, 0.0132, 0.6779], ["O", 0.9861, 0.0706, 0.4552], ["Be", 0.771, 0.1627, 0.9841], ["O", 0.7314, 0.694, 0.095], ["Be", 0.1701, 0.3701, 0.0306], ["Be", 0.9952, 0.6925, 0.8284], ["Be", 0.8166, 0.7351, 0.9786], ["O", 0.8772, 0.0006, 0.2623], ["Mg", 0.1769, 0.1501, 0.7003], ["O", 0.4521, 0.2862, 0.9951]]}, "run_times": ["r²SCAN and HSE06 on the channel's crystal in our DFT code (4 atoms): 11 s on 16 vCPUs (Intel Xeon).", "melt, quench and vibrations of the glass with PET-MAD, 6 runs (140 atoms): 1,570 to 3,437 s each on 4 vCPUs (AMD EPYC, Intel Xeon).", "r²SCAN relaxation of the glass in our DFT code, 6 runs (140 atoms): 161 to 598 s each on 16 vCPUs (Intel Xeon).", "levels of the glass in our DFT code, once with HSE06 and twice with dielectric-dependent PBE0, 6 runs (140 atoms): 346 to 838 s each on 16 vCPUs (Intel Xeon).", "melt and quench of the insulator on the channel with PET-MAD, 10 runs (323 atoms): 619 to 3,010 s each on 16 vCPUs (AMD EPYC, Intel Xeon).", "r²SCAN relaxation of the stack in our DFT code, 10 runs (413 atoms): 394 to 1,127 s each on 16 vCPUs (Intel Xeon)."]}